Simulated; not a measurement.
{"formula": "MnVSbO6", "space_group": "Pbcn", "property": "surface energy and band edges", "of": {"face": "(0 1 1)", "termination": "Sb, with 2 O at 0.19 Å beneath it as cut"}, "method": {"name": "r²SCAN+U (U = 1.7 eV on Mn and 1 eV on V) on a slab, with HSE06 for the band edges that are marked so", "program": "dft"}, "notes": ["With a U, the d or f electrons at a face may have several states, and no other was sought.", "The slab is bare and stoichiometric. A learned potential (PET-OMat) chose its cut and starting positions, from which r²SCAN+U relaxed it, with its middle held.", "The values leave out spin–orbit coupling.", "The remaining notes are on the crystal's structure and ground state.", "In our tests on oxides of divalent Mn or Ni, the gap in r²SCAN with a U was mostly too narrow, by up to 1.8 eV.", "r²SCAN+U can choose the wrong magnetic order, or give one to a crystal that really has none."], "caution": "Some of these results are doubtful; see the notes after them.", "values": {"surface_energy_J_per_m2": null, "ionisation_energy_eV": null, "electron_affinity_eV": null}, "structure": {"cell": {"a": 4.658, "b": 17.191, "c": 4.96}, "sites": [["Mn", "4c", 0, 0.0583, 0.25], ["V", "4c", 0, 0.3983, 0.25], ["Sb", "4c", 0, 0.7184, 0.25], ["O", "8d", 0.204, 0.3673, 0.5573], ["O", "8d", 0.2453, 0.2947, 0.0752], ["O", "8d", 0.2485, 0.4571, 0.1111]], "relaxed_in": "r²SCAN+U (U = 1.7 eV on Mn and 1 eV on V)", "starting_structure": "a measured one from the Crystallography Open Database", "slab": {"atoms": 180, "thickness_A": 23.8, "surface_cell": {"a": 4.66, "b": 17.89, "gamma": 90.0}}}, "ground_state": {"method": "r²SCAN+U", "program": "dft", "energy_above_hull_meV_per_atom": 0, "magnetic_order": "ferromagnetic", "kind_of_order_is_decided_in_this_method": false}, "notes_on_the_results": {"notes": ["The slab, or the cell that it's set against, may not have kept the crystal's state of spins and orbitals. So its figures are unreliable, and none is given as a value.", "The cut breaks 7.2 Mn–O (2.11 to 2.16 Å), 7.2 Sb–O (1.97 to 2.00 Å) and 4.8 V–O (1.87 to 2.29 Å) bonds per nm², for the two new faces together.", "The remaining notes are on the crystal's structure and ground state.", "The magnetic order is undecided, since the lowest states are too close to rank with confidence."], "on_the_method": {"known_error": "None applies, since it gives no value."}}, "run_times": {"this_property": ["The learned potential PET-OMat, first guess at the structure, which DFT may not use (36 atoms): 8 s on 4 vCPUs (Intel Xeon).", "The learned potential PET-OMat, screening and relaxations of candidate slabs, 6 runs: from 9 s (at most 96 atoms) to 17 min (at most 200 atoms, 13 faces) on 16 vCPUs, summing to 26 min.", "r²SCAN+U relaxation in a fixed cell, 2 runs (16 k-points, spin-polarised, cell with vacuum): 22 s (36 atoms, 4 steps) and 74 s (72 atoms, 2 steps) on 16 vCPUs (AMD EPYC).", "r²SCAN+U single point (36 atoms, 25 k-points, spin-polarised, cell with vacuum): 4 s on one H100 GPU.", "r²SCAN+U single point, 3 runs (spin-polarised): from 24 s (36 atoms, 9 k-points, cell with vacuum) to 2.6 min (72 atoms, 25 k-points, cell with vacuum) on 4 vCPUs, summing to 4.5 min.", "r²SCAN+U single point with band energies, 3 runs (spin-polarised, cell with vacuum): from 2.2 min (72 atoms, 25 k-points, bands at 38 k-points) to 16 min (180 atoms, 14 k-points, bands at 22 k-points) on 16 vCPUs (AMD EPYC), summing to 28 min.", "HSE06 single point with band energies (36 atoms, 18 k-points, bands at 1 k-point, spin-polarised): 94 s on 16 vCPUs (AMD EPYC).", "r²SCAN+U single point with band energies (36 atoms, 18 k-points, bands at 1 k-point, spin-polarised): 9 s on 16 vCPUs (AMD EPYC).", "HSE06 single point (36 atoms, 9 k-points, spin-polarised, cell with vacuum): 15 min on 16 vCPUs (Intel Xeon).", "r²SCAN+U relaxation in a fixed cell, 4 runs (spin-polarised, cell with vacuum): from 62 s (108 atoms, 4 k-points, 5 steps) to 9.7 min (180 atoms, 10 k-points, 8 steps) on 16 vCPUs (AMD EPYC), summing to 20 min.", "r²SCAN+U single point, 8 runs (spin-polarised): from 28 s (36 atoms, 98 k-points) to 8.0 min (180 atoms, 14 k-points, cell with vacuum) on 16 vCPUs (AMD EPYC), summing to 23 min.", "HSE06 single point, 2 runs (108 atoms, 4 k-points, spin-polarised, cell with vacuum): 10 to 11 min each on 16 vCPUs (AMD EPYC).", "Together these used 37 vCPU-hours and 4 s of an H100.", "These runs were for 3 cuts of its faces together."]}}